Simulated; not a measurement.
{"formula": "LaY11", "space_group": "P6/mmm", "property": "orbital make-up of the electronic states", "method": {"name": "r²SCAN, with Löwdin's projections of the states", "program": "our DFT code", "known_error": "In our tests on 61 crystals, our DFT code and VASP agreed within 0.05 eV on a centre and 1 point on a share nine times in ten, but another choice of orbitals often changes a share by 10 to 60% of itself, and typically moves a centre by 0.1 eV, or by 0.3 for an early metal's d and 0.7 for a metal's p."}, "notes": ["Our DFT code projects the states on free atoms' orbitals, made orthogonal by Löwdin's method, and our own script averages over energy, so counts and shares are approximate.", "A shell's centre is the mean energy of the middle 80% of its filled states, over all its element's atoms, and its marks are the means around their 10% and 90% points. Its count includes its share of the bonds, so a formally empty shell has one too.", "Energies are from the Fermi level, and states are counted down to −12 eV, or −17 for La 5d and Y 4d. A shell may have gaps between its marks, so its centre is a mean and needn't be a level. Weight in a distant band can pull a mark far out, and the centre too.", "Densities of states are of both spins, and are converged to about 5%, except beside narrow peaks and in dips. Those at the Fermi level are averaged over about 0.1 eV, so beside a steep edge they take in its tail.", "The rest of the states lies in shells that aren't named, such as most elements' outer s, or in no orbital, as between the atoms. Most metals' empty p shells aren't projected on, so their neighbours' counts and shares take in part of that weight.", "The d shells of La and Y are wide enough to take in part of the neighbours' states, so their weight in the filled states and at the Fermi level can be too high.", "The f shell of La is empty in the free atom, so its count is mixed in from other states, and its weight in the filled states and at the Fermi level depends much on the projection.", "The remaining notes are on the crystal's structure and ground state.", "r²SCAN can give a metal moments that are too large, or that the real one lacks, and can choose the wrong order."], "caution": "The crystal's structure or ground state is in some doubt; see the notes after the results.", "values": {"filled_shells": {"La 5d": {"electrons_per_atom": 2.3, "centre_eV": -0.94, "lower_mark_eV": -2.0, "upper_mark_eV": -0.2}, "La 4f": {"electrons_per_atom": 0.1, "centre_eV": -0.47, "lower_mark_eV": -1.4, "upper_mark_eV": -0.1}, "Y 4d": {"electrons_per_atom": 2.0, "centre_eV": -0.88, "lower_mark_eV": -1.9, "upper_mark_eV": -0.2}}, "states_at_the_fermi_level_per_eV_per_atom": 1.08, "mean_states_per_eV_per_atom_in_ranges_from_the_fermi_level": {"−1.5 to 0 eV": 1.26, "−0.3 to 0 eV": 1.24, "0 to 0.3 eV": 1.16, "0 to 1.5 eV": 1.47}, "shares_at_the_fermi_level_percent": {"Y 4d": 81, "La 5d": 7, "La 4f": 1, "the rest": 11}, "states_at_the_fermi_level_per_eV_per_atom_of_its_element": {"La 5d": 0.92, "La 4f": 0.13, "Y 4d": 0.95}}, "structure": {"cell": {"a": 11.494, "c": 3.568}, "sites": [["La", "1a", 0, 0, 0], ["Y", "2c", "1/3", "2/3", 0], ["Y", "3f", 0.5, 0, 0], ["Y", "6m", 0.1781, 0.3562, 0.5]], "relaxed_in": "r²SCAN", "starting_structure": "a calculated one from the Alexandria database"}, "ground_state": {"method": "r²SCAN", "program": "our DFT code", "energy_above_hull_meV_per_atom": 58, "magnetic_order": "antiferromagnetic"}, "notes_on_the_results": {"notes": ["Within 1.5 eV of the Fermi level the density of states, per eV and atom and averaged over about 0.1 eV, is highest (1.73) at +1.25 eV. Within 1.5 eV of the Fermi level it is lowest (0.97) at −1.40 eV.", "The remaining notes are on the crystal's structure and ground state.", "In its magnetic order, a distortion shifts atoms by up to 0.02 Å, which is averaged out in the structure that is given."]}, "run_times": {"this_property": ["Our DFT code, r²SCAN single point with density of states (12 atoms, 160 k-points, 882-point k-mesh for the density of states, spin-polarised): 4.4 min on 16 vCPUs (AMD EPYC)."]}}